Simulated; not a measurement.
{"property": "energy of a planar fault", "host": "BN", "host_structure": "zinc-blende", "fault": "extrinsic stacking fault on (1 1 1)", "series": ["The extrinsic stacking fault on (1 1 1) in zinc-blende crystals", "Planar faults in zinc-blende BN"], "definition": "The energy is the excess over the perfect crystal, for each unit of the fault's area.", "method": "r²SCAN, with plane waves and PAW, in a periodic cell of 50 atoms with no vacuum, and one fault in its 52 Å. The stacking defines the structure, so none was searched for. The atoms and the cell relaxed along the normal, keeping the threefold symmetry. The plane waves faded out smoothly about a cutoff of 510 eV, with Gaussian smearing of 0.01 eV, and energies are taken to zero width. It was relaxed on 11×11×1 k-points, and its energy is on 18×18×1. The DFT code's search for lower electronic states ran on each final structure, and included magnetic ones. HSE06, PBEsol and LDA repeated it as single points on r²SCAN's structures, at 480, 480 and 480 eV. The structures were scaled by 0.999 for PBEsol and 0.992 for LDA, which brings the pure host to that functional's own volume. HSE06 took the coarser mesh, and its energies add r²SCAN's change from that to the finer one. TASK gave band edges alone. There is no spin–orbit coupling, and no vibration or temperature. Neighbours are listed out to 1.91 Å, or to 1.22 times the nearest one's distance if that is more.", "known_errors": "Against measured intrinsic, I2 and single Shockley faults in 20 semiconductors, the median error was 10% (6 mJ/m²) in r²SCAN, 11% in HSE06, 18% in PBEsol and 29% in LDA. r²SCAN missed by a factor of 1.7 to 4.6 in ZnO, where it was low, and in GaN, InN, BeO, ZnS and ZnSe, where it was high. Other stackings' energies weren't checked. Cells half as long again moved 14 faults' energies by 1.2 mJ/m² (0.5%) on average, and at most by 9 (2.5%).", "fault_energy_mJ_per_m2": {"r2SCAN": 189, "HSE06": 191, "PBEsol": 157, "LDA": 169}, "agreement": "The methods agree on the sign. They span 34, or 19% of their mean size.", "band_edges": {"about": "These are one-electron levels of the repeated cell, with no exciton. Each shift is from the perfect crystal's edge, aligned by the atoms' potentials midway between faults, and a narrowing over the gap means that the bands overlap. r²SCAN looked for the edges at the crystal's valleys and along lines of the plane's zone, and the other functionals took its best k-points, which are in the cell's first two reciprocal vectors. A share is a level's within 5 Å of a fault's middle, where 20% of the atoms lie. A level that the fault binds weakly or repels depends on the faults' spacing, and on the field that their steps of potential leave between them. A shift away from the gap comes from the repetition, and a lone fault has none. Against 12 measured falls of an exciton's energy at stacking faults, HSE06's narrowing had a median error of 23% (0.03 eV). It was within 15% for six of seven faults in 4H-SiC and 78% too large for the (4,1) fault, and 31 to 52% too small in GaN, ZnO and GaAs. Other boundaries' levels weren't checked. Cells half as long again moved five narrowings by 0.02 eV (14%) on average, and more than doubled 3C-SiC's, which is polar.", "HSE06": {"perfect_gap_eV": 5.789, "narrowing_eV": -0.002, "last_filled_level": {"shift_eV": 0.032, "share_near_a_fault": 0.54, "k_in_the_plane": [0.0, 0.0]}, "first_empty_level": {"shift_eV": 0.035, "share_near_a_fault": 0.02, "k_in_the_plane": [0.5, 0.0]}}, "r2SCAN": {"perfect_gap_eV": 4.996, "narrowing_eV": -0.004, "last_filled_level": {"shift_eV": 0.03, "share_near_a_fault": 0.54, "k_in_the_plane": [0.0, 0.0]}, "first_empty_level": {"shift_eV": 0.034, "share_near_a_fault": 0.02, "k_in_the_plane": [0.5, 0.0]}}, "TASK": {"perfect_gap_eV": 5.441, "narrowing_eV": -0.001, "last_filled_level": {"shift_eV": 0.034, "share_near_a_fault": 0.52, "k_in_the_plane": [0.0, 0.0]}, "first_empty_level": {"shift_eV": 0.034, "share_near_a_fault": 0.02, "k_in_the_plane": [0.5, 0.0]}}, "agreement_on_the_narrowing": "Every method is within 0.01 of zero."}, "rise_in_an_electron's_potential_energy_across_the_fault_towards_the_cation_face_eV": {"r2SCAN": 0.082, "HSE06": 0.088, "PBEsol": 0.08, "LDA": 0.073}, "at_the_fault_r2SCAN": {"energy_for_each_cell_of_the_plane_meV": 66.7, "area_of_that_cell_ang2": 5.64, "on_the_coarser_mesh_mJ_per_m2": 189, "expansion_along_the_normal_ang": 0.037, "before_relaxing_mJ_per_m2": 205, "layers_by_cubic_or_hexagonal_stacking": "ccccccccccchchccccccccccc", "nearest_inequivalent_atoms": [{"element": "B", "height_ang": -4.97, "stacking": "cubic", "neighbours_ang": "4 N at 1.563", "bader_charge_e": 2.26}, {"element": "N", "height_ang": -3.41, "stacking": "cubic", "neighbours_ang": "4 B at 1.564", "bader_charge_e": -2.27}, {"element": "B", "height_ang": -2.88, "stacking": "hexagonal", "neighbours_ang": "3 N at 1.564, 1 N at 1.576", "bader_charge_e": 2.26}, {"element": "N", "height_ang": -1.31, "stacking": "hexagonal", "neighbours_ang": "3 B at 1.564, 1 B at 1.576", "bader_charge_e": -2.26}, {"element": "B", "height_ang": -0.78, "stacking": "cubic", "neighbours_ang": "4 N at 1.564", "bader_charge_e": 2.27}, {"element": "N", "height_ang": 0.78, "stacking": "cubic", "neighbours_ang": "4 B at 1.564", "bader_charge_e": -2.27}, {"element": "B", "height_ang": 1.31, "stacking": "hexagonal", "neighbours_ang": "3 N at 1.565, 1 N at 1.576", "bader_charge_e": 2.26}, {"element": "N", "height_ang": 2.88, "stacking": "hexagonal", "neighbours_ang": "3 B at 1.564, 1 B at 1.576", "bader_charge_e": -2.26}, {"element": "B", "height_ang": 3.4, "stacking": "cubic", "neighbours_ang": "4 N at 1.564", "bader_charge_e": 2.27}, {"element": "N", "height_ang": 4.97, "stacking": "cubic", "neighbours_ang": "4 B at 1.563", "bader_charge_e": -2.26}]}, "perfect_crystal_r2SCAN": {"space_group": "F-43m (216)", "unstrained_cell_to_which_the_indices_refer": {"a_ang": 3.61, "b_ang": 3.61, "c_ang": 3.61, "alpha": 90.0, "beta": 90.0, "gamma": 90.0}, "bulk_modulus_at_fixed_shape_and_sites_GPa": 391, "unstrained_gap_eV": 5.0, "atoms": [{"element": "N", "neighbours_ang": "4 B at 1.563", "bader_charge_e": -2.26}, {"element": "B", "neighbours_ang": "4 N at 1.563", "bader_charge_e": 2.26}]}, "structure_r2SCAN": {"space_group": "P3m1 (156)", "cell_ang": [[2.552, 0.0, 0.0], [1.276, 2.21, 0.0], [0.0, 0.0, 52.138]], "atoms_ang": ["B 0.000 0.000 -0.019", "N 0.000 0.000 1.544", "B 2.552 1.474 2.065", "N 2.552 1.474 3.629", "B 1.276 0.737 4.149", "N 1.276 0.737 5.713", "B 0.000 0.000 6.233", "N 0.000 0.000 7.797", "B 2.552 1.474 8.318", "N 2.552 1.474 9.881", "B 1.276 0.737 10.402", "N 1.276 0.737 11.965", "B 0.000 0.000 12.486", "N 0.000 0.000 14.049", "B 2.552 1.474 14.570", "N 2.552 1.474 16.133", "B 1.276 0.737 16.654", "N 1.276 0.737 18.217", "B 0.000 0.000 18.738", "N 0.000 0.000 20.301", "B 2.552 1.474 20.822", "N 2.552 1.474 22.385", "B 1.276 0.737 22.910", "N 1.276 0.737 24.486", "B 2.552 1.474 25.009", "N 2.552 1.474 26.571", "B 0.000 0.000 27.096", "N 0.000 0.000 28.672", "B 2.552 1.474 29.196", "N 2.552 1.474 30.758", "B 1.276 0.737 31.279", "N 1.276 0.737 32.842", "B 0.000 0.000 33.363", "N 0.000 0.000 34.926", "B 2.552 1.474 35.447", "N 2.552 1.474 37.010", "B 1.276 0.737 37.531", "N 1.276 0.737 39.094", "B 0.000 0.000 39.615", "N 0.000 0.000 41.178", "B 2.552 1.474 41.699", "N 2.552 1.474 43.263", "B 1.276 0.737 43.783", "N 1.276 0.737 45.347", "B 0.000 0.000 45.867", "N 0.000 0.000 47.431", "B 2.552 1.474 47.952", "N 2.552 1.474 49.515", "B 1.276 0.737 50.036", "N 1.276 0.737 51.599"]}, "run_times": ["r²SCAN relaxation of the perfect crystal, in the DFT code (2 atoms): 6 s on 8 vCPUs (AMD EPYC).", "r²SCAN relaxation of a fault, with single points of it and of the perfect crystal, in the DFT code (50 atoms): 421 s on 16 vCPUs (Intel Xeon).", "HSE06 single points on r²SCAN's structures, in the DFT code (50 atoms): 453 s on 16 vCPUs (AMD EPYC).", "PBEsol search for the perfect crystal's volume, in the DFT code (2 atoms): 4 s on 8 vCPUs (AMD EPYC).", "PBEsol single points on r²SCAN's structures, in the DFT code (50 atoms): 205 s on 16 vCPUs (Intel Xeon).", "LDA search for the perfect crystal's volume, in the DFT code (2 atoms): 3 s on 8 vCPUs (AMD EPYC).", "LDA single points on r²SCAN's structures, in the DFT code (50 atoms): 101 s on 16 vCPUs (Intel Xeon).", "TASK single points on r²SCAN's structures, in the DFT code (50 atoms): 134 s on 16 vCPUs (AMD EPYC)."]}